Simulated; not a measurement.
{"formula": "TaRu4Ga3", "space_group": "I4/mmm", "property": "electric field gradients and quadrupole couplings", "method": {"name": "r²SCAN", "program": "dft", "known_error": "In our tests on 74 crystals, 83 quadrupole couplings of various elements lay typically 10% from the measured ones, and within 25% four times in five, though small ones can be far off."}, "notes": ["The gradients are for atoms at rest. Vzz is the tensor's principal value of largest size. A coupling is the size of eQVzz/h, for the isotope's tabulated quadrupole moment Q (Stone, IAEA, INDC(NDS)-0833, 2021). A site's number counts its element's sites in the structure's order.", "Spin–orbit coupling is left out, which can move the gradients at and beside Ta. In our tests it moved some heavy elements' by next to nothing, and Bi's in Bi₂Se₃ by over half."], "caution": "Some of these results are doubtful; see the notes after them.", "structure": {"cell": {"a": 4.304, "c": 12.084}, "sites": [["Ta", "2a", 0, 0, 0], ["Ru", "8g", 0, 0.5, 0.129], ["Ga", "2b", 0, 0, 0.5], ["Ga", "4e", 0, 0, 0.251]], "relaxed_in": "r²SCAN", "starting_structure": "a calculated one from the Alexandria database"}, "values": {"sites": {"Ta": {"Vzz_1e21_V_per_m2": -4.51, "asymmetry": 0.0, "isotope": "181Ta", "quadrupole_coupling_size_MHz": 346, "highest_NQR_line_MHz": 74.1}, "Ru": {"Vzz_1e21_V_per_m2": -0.65, "asymmetry": 0.4, "isotope": "101Ru", "quadrupole_coupling_size_MHz": 7.27, "highest_NQR_line_MHz": 2.12}, "Ga1": {"Vzz_1e21_V_per_m2": 2.43, "asymmetry": 0.0, "Vzz_axis": "along c", "isotope": "69Ga", "quadrupole_coupling_size_MHz": 10.0, "highest_NQR_line_MHz": 5.02}, "Ga2": {"Vzz_1e21_V_per_m2": -0.94, "asymmetry": 0.0, "Vzz_axis": "along c", "isotope": "69Ga", "quadrupole_coupling_size_MHz": 3.9, "highest_NQR_line_MHz": 1.95}}}, "ground_state": {"method": "r²SCAN", "program": "dft", "energy_above_hull_meV_per_atom": 0, "magnetic_order": "none"}, "notes_on_the_results": {"notes": ["By Löwdin's projections, Ga1's p orbital along the axis of Vzz holds 0.71 electrons, and the two across it 0.81 each on average; Ga2's p orbital along the axis of Vzz holds 0.78 electrons, and the two across it 0.74 each on average. These counts move charge from anions to cations, so they compare only between sites with like neighbours, and to about 0.03 electron. In our tests an imbalance of under 0.2 electron followed the gradient poorly.", "At Ta and Ru, a coarser mesh of k-points may change the gradient by up to a quarter, or by 0.04 × 10²¹ V/m² where it is small."]}, "run_times": {"this_property": ["r²SCAN single point with electric field gradients (8 atoms, 4,000 k-points): 17 s on 16 vCPUs (AMD EPYC).", "r²SCAN single point with electric field gradients (8 atoms, 1,728 k-points): 26 s on 4 vCPUs (AMD EPYC).", "r²SCAN single point (8 atoms, 800 k-points): 20 s on 4 vCPUs (AMD EPYC).", "Together these used 7.6 vCPU-minutes."]}}